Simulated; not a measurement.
{"formula": "Sr2MgTeO6", "space_group": "C2/m", "property": "large polarons", "method": {"name": "r²SCAN, by Fröhlich's model and Feynman's solution of it, from the band masses, the Born charges and the vibrations at Γ", "program": "dft", "known_error": "In our tests on six simple semiconductors and halides, the electrons' coupling lay within 20% of the value that follows from measurements in five (listed by Devreese, arXiv:cond-mat/0004497) and was half of it in CuCl (whose measured phonon we took from memory), and holes, edges of d or f bands and compounds of Pb, Bi or Po weren't tested."}, "notes": ["Spin–orbit coupling is left out. Where the edge is made of the p, d or f levels of Te, it can change a mass severalfold, and the other values change with the mass.", "Masses are in electron masses, at the polar phonons' energy from each band edge, and α is the Fröhlich coupling. The model leaves out short-range forces, which can trap a carrier whatever its α.", "Here k is in the reciprocal vectors of the cell that is given.", "The remaining notes are on the crystal's structure and ground state.", "The gap in r²SCAN is typically 20 to 30% too narrow, by our tests."], "structure": {"cell": {"a": 9.694, "b": 5.596, "c": 5.63, "beta": 125.43}, "sites": [["Sr", "4i", 0.2499, 0, 0.7481], ["Mg", "2a", 0, 0, 0], ["Te", "2d", 0, 0.5, 0.5], ["O", "4i", 0.2594, 0, 0.2133], ["O", "8j", 0.024, 0.2584, 0.2842]], "relaxed_in": "r²SCAN", "starting_structure": "a calculated one from the Materials Project"}, "values": {"electron_frohlich_coupling": 2.29, "electron_polaron_binding_meV": 141, "electron_polaron_mass_m_e": 0.7, "hole_frohlich_coupling": null, "hole_polaron_binding_meV": null, "hole_polaron_mass_m_e": null, "mean_longitudinal_polar_phonon_meV": 59}, "ground_state": {"method": "r²SCAN", "program": "dft", "energy_above_hull_meV_per_atom": 0, "magnetic_order": "none"}, "notes_on_the_results": {"notes": ["ε∞ is 3.46 and ε₀ is 14.4, and 1/ε∞ − 1/ε₀, as a mean over directions, is 0.220. The longitudinal polar modes that screen most lie between 24 and 96 meV. One mean stands for them only roughly.", "Electrons, at Γ: the conductivity mass is 0.45, and α uses ⟨√m⟩² = 0.45. Summed over the polar modes, α is 2.29, and with a mean phonon of 59 meV the length √(ħ/2mω) is 11.9 Å. The polaron is bound by 141 meV, and its mass is 0.70.", "Holes, at Γ: the conductivity mass is 1.5, and α uses ⟨√m⟩² = 2.0. Summed over the polar modes, α is 4.84, and with a mean phonon of 59 meV the length √(ħ/2mω) is 5.7 Å. The polaron is bound by 309 meV, and its mass is 14. With the band's anisotropy, the coupling is taken to add to the polaron's mass as α = 6.47 would in a round band. By direction and band, the masses run from about 0.82 to 29 or more, so one mass stands for them only roughly. The polaron's mass is unsure, since at so strong a coupling it rises steeply with any error in α, and the carrier may trap itself. None of these numbers for the holes counts as a value, since in r²SCAN another valley at a point near k = (0.41, 0, −0.01), or a flat stretch of the band, lies within 0.05 eV of their edge, and the model leaves that out."]}, "run_times": {"this_property": ["r²SCAN DFPT Γ-point phonons, permittivity and Born charges with their ground state (10 atoms, 4×4×4 k-mesh, 4×4×4 k-mesh for the density and further k-points of its own for the field's response): 88 s on 4 vCPUs (Intel Xeon Platinum 8488C).", "r²SCAN single point with band energies, 4 runs (10 atoms, 4×4×4 k-mesh): from 7 s (bands at 13 k-points) to 10 s (bands at 105 k-points) on 4 vCPUs (AMD EPYC), summing to 34 s.", "Together these used 8.1 vCPU-minutes."]}}